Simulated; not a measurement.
{"material": "amorphous Sr₀.₉Al₀.₁O₁.₀₅ on GaN", "family": "amorphous insulators on GaN and silicon carbide", "design": {"channel": "GaN", "host": "Sr", "guest": "Al", "share": 0.1, "nitrogen": 0}, "what": "one periodic stack of amorphous Sr₀.₉Al₀.₁O₁.₀₅ and GaN(0001), with two interfaces", "formula": "Al6Ga120Sr49H18N120O67", "method": "Quenched from the melt with the learned potential PET-MAD, and partly relaxed in r²SCAN with the channel's inner planes held. The barriers use this stack's line-up, HSE06 edges for the channel, and dielectric-dependent PBE0 edges for the vibrating glass. The channel is two mirrored halves, whose backs are capped with hydrogen and face each other across a gap.", "check_against_measurements": {"summary": "Barriers for holes were compared with 18 photoemission values from three groups, mostly of simple oxides on GaN. A change of insulator within one group's values was 0.63 eV off, against 1.03 eV for predicting no change, but among the metal oxides alone it was hardly better than predicting no change. Barriers for electrons failed the same check (1.6 eV off, no better than no change), and oxynitrides, the interface's own dipole and the other properties are unchecked.", "properties": {"barrier for holes": {"bar": "missed, with an error in a change of 0.63 eV, where 0.5 was allowed and predicting no change gives 1.03", "least_change_taken_as_resolved": "0.65 eV"}}, "failed": {"barrier for electrons": "an error in a change of 1.63 eV, against a bar of 0.50 and 1.60 for predicting no change"}}, "known_limit": "Against 12 measured cases on GaN and SiC, ten of this method's conduction edges were within about 0.8 eV, as often high as low. MgO's was about 3 eV too low, and that of an oxide of Al and Ti 1.5 eV too high. So a change in the barrier for electrons between insulators was no better than predicting none.", "caveats": ["By our own rule, a cell is partly crystallised if its cations' strongest Bragg peak is over half a perfect crystal's. Glassy ones have 0.15 to 0.4 of it, and some lie between.", "The hybrid's gaps of these glasses can miss those of real films by about 2 eV either way. Silica's is 9.9 eV against a measured 8.9 (Afanas'ev and Stesmans, 2000), and MgO's barriers on GaN are 2.3 eV for holes and 0.1 for electrons, against a measured 1.2 and 2.8 (Supardan and colleagues, 2019)."], "quench_ps": 13.8, "partly_crystallised": false, "strongest_bragg_peak_of_the_cations": 0.22, "barriers_ev": {"electrons": 0.98, "holes": 0.379}, "r2scan_gap_at_one_k_point_ev": 1.818, "largest_force_left_ev_angstrom": 0.294, "structure_from_learned_potential": {"lattice_angstrom": [[9.567, 5.524, 0.0], [-9.567, 5.524, 0.0], [0.0, 0.0, 52.27]], "sites_fractional": [["Ga", 0.9926, 0.5016, 0.538], ["Ga", 0.1754, 0.8358, 0.5391], ["Ga", 0.997, 0.9925, 0.5389], ["Ga", 0.1695, 0.3482, 0.5387], ["Ga", 0.3315, 0.6646, 0.5293], ["Ga", 0.3322, 0.1737, 0.5392], ["Ga", 0.5027, 0.5006, 0.5279], ["Ga", 0.667, 0.8353, 0.5291], ["Ga", 0.5121, 0.999, 0.5404], ["Ga", 0.665, 0.3275, 0.5389], ["Ga", 0.8249, 0.6582, 0.5393], ["Ga", 0.8425, 0.1712, 0.5391], ["N", 0.1663, 0.6666, 0.5242], ["N", 0.3425, 0.0072, 0.5269], ["N", 0.1618, 0.1701, 0.5265], ["N", 0.3366, 0.5014, 0.5221], ["N", 0.4984, 0.8317, 0.5231], ["N", 0.5001, 0.3327, 0.5241], ["N", 0.6678, 0.6694, 0.5225], ["N", 0.8351, 0.0004, 0.5244], ["N", 0.6722, 0.1645, 0.5255], ["N", 0.8247, 0.4963, 0.5244], ["N", 0.0006, 0.8264, 0.5262], ["N", 0.0024, 0.34, 0.5247], ["Ga", 0.1631, 0.6666, 0.4866], ["Ga", 0.3348, 0.0011, 0.4888], ["Ga", 0.1661, 0.1671, 0.4886], ["Ga", 0.3311, 0.498, 0.4848], ["Ga", 0.4997, 0.8355, 0.4853], ["Ga", 0.5002, 0.3293, 0.4865], ["Ga", 0.6696, 0.6675, 0.485], ["Ga", 0.8372, 0.0039, 0.4867], ["Ga", 0.6679, 0.1665, 0.4883], ["Ga", 0.8317, 0.499, 0.4877], ["Ga", 0.0003, 0.8323, 0.4885], ["Ga", 0.9999, 0.3344, 0.4878], ["N", 0.0, 0.5, 0.4748], ["N", 0.1667, 0.8333, 0.4748], ["N", 0.0, 0.0, 0.4748], ["N", 0.1667, 0.3333, 0.4748], ["N", 0.3333, 0.6667, 0.4748], ["N", 0.3333, 0.1667, 0.4748], ["N", 0.5, 0.5, 0.4748], ["N", 0.6667, 0.8333, 0.4748], ["N", 0.5, 0.0, 0.4748], ["N", 0.6667, 0.3333, 0.4748], ["N", 0.8333, 0.6667, 0.4748], ["N", 0.8333, 0.1667, 0.4748], ["Ga", 0.0, 0.5, 0.4374], ["Ga", 0.1667, 0.8333, 0.4374], ["Ga", 0.0, 0.0, 0.4374], ["Ga", 0.1667, 0.3333, 0.4374], ["Ga", 0.3333, 0.6667, 0.4374], ["Ga", 0.3333, 0.1667, 0.4374], ["Ga", 0.5, 0.5, 0.4374], ["Ga", 0.6667, 0.8333, 0.4374], ["Ga", 0.5, 0.0, 0.4374], ["Ga", 0.6667, 0.3333, 0.4374], ["Ga", 0.8333, 0.6667, 0.4374], ["Ga", 0.8333, 0.1667, 0.4374], ["N", 0.1667, 0.6667, 0.4252], ["N", 0.3333, 1.0, 0.4252], ["N", 0.1667, 0.1667, 0.4252], ["N", 0.3333, 0.5, 0.4252], ["N", 0.5, 0.8333, 0.4252], ["N", 0.5, 0.3333, 0.4252], ["N", 0.6667, 0.6667, 0.4252], ["N", 0.8333, 1.0, 0.4252], ["N", 0.6667, 0.1667, 0.4252], ["N", 0.8333, 0.5, 0.4252], ["N", 0.0, 0.8333, 0.4252], ["N", 1.0, 0.3333, 0.4252], ["Ga", 0.1667, 0.6667, 0.3877], ["Ga", 0.3333, 1.0, 0.3877], ["Ga", 0.1667, 0.1667, 0.3877], ["Ga", 0.3333, 0.5, 0.3877], ["Ga", 0.5, 0.8333, 0.3877], ["Ga", 0.5, 0.3333, 0.3877], ["Ga", 0.6667, 0.6667, 0.3877], ["Ga", 0.8333, 1.0, 0.3877], ["Ga", 0.6667, 0.1667, 0.3877], ["Ga", 0.8333, 0.5, 0.3877], ["Ga", 0.0, 0.8333, 0.3877], ["Ga", 1.0, 0.3333, 0.3877], ["N", 0.0, 0.5, 0.3755], ["N", 0.1667, 0.8333, 0.3755], ["N", 0.0, 0.0, 0.3755], ["N", 0.1667, 0.3333, 0.3755], ["N", 0.3333, 0.6667, 0.3755], ["N", 0.3333, 0.1667, 0.3755], ["N", 0.5, 0.5, 0.3755], ["N", 0.6667, 0.8333, 0.3755], ["N", 0.5, 0.0, 0.3755], ["N", 0.6667, 0.3333, 0.3755], ["N", 0.8333, 0.6667, 0.3755], ["N", 0.8333, 0.1667, 0.3755], ["Ga", 0.0, 0.5, 0.338], ["Ga", 0.1667, 0.8333, 0.338], ["Ga", 0.0, 0.0, 0.338], ["Ga", 0.1667, 0.3333, 0.338], ["Ga", 0.3333, 0.6667, 0.338], ["Ga", 0.3333, 0.1667, 0.338], ["Ga", 0.5, 0.5, 0.338], ["Ga", 0.6667, 0.8333, 0.338], ["Ga", 0.5, 0.0, 0.338], ["Ga", 0.6667, 0.3333, 0.338], ["Ga", 0.8333, 0.6667, 0.338], ["Ga", 0.8333, 0.1667, 0.338], ["N", 0.1667, 0.6667, 0.3258], ["N", 0.3333, 1.0, 0.3258], ["N", 0.1667, 0.1667, 0.3258], ["N", 0.3333, 0.5, 0.3258], ["N", 0.5, 0.8333, 0.3258], ["N", 0.5, 0.3333, 0.3258], ["N", 0.6667, 0.6667, 0.3258], ["N", 0.8333, 1.0, 0.3258], ["N", 0.6667, 0.1667, 0.3258], ["N", 0.8333, 0.5, 0.3258], ["N", 0.0, 0.8333, 0.3258], ["N", 1.0, 0.3333, 0.3258], ["H", 0.3333, 1.0, 0.3063], ["H", 0.1667, 0.1667, 0.3063], ["H", 0.3333, 0.5, 0.3063], ["H", 0.5, 0.8333, 0.3063], ["H", 0.6667, 0.6667, 0.3063], ["H", 0.6667, 0.1667, 0.3063], ["H", 0.8333, 0.5, 0.3063], ["H", 0.0, 0.8333, 0.3063], ["H", 1.0, 0.3333, 0.3063], ["Ga", 0.0071, 0.499, 0.9979], ["Ga", 0.1724, 0.8549, 0.0021], ["Ga", 0.0077, 0.0142, 0.9988], ["Ga", 0.1704, 0.3351, 0.006], ["Ga", 0.3387, 0.6824, 0.9982], ["Ga", 0.3294, 0.1463, 0.0017], ["Ga", 0.4808, 0.4827, 0.9978], ["Ga", 0.6696, 0.8223, 0.9982], ["Ga", 0.5125, 0.0031, 0.9975], ["Ga", 0.6715, 0.3422, 0.9957], ["Ga", 0.8435, 0.6693, 0.9984], ["Ga", 0.8332, 0.1632, 0.0082], ["N", 0.1663, 0.6755, 0.0106], ["N", 0.3502, 0.9968, 0.0149], ["N", 0.1752, 0.1714, 0.0136], ["N", 0.3311, 0.5086, 0.0122], ["N", 0.5116, 0.8375, 0.0116], ["N", 0.4961, 0.3239, 0.0105], ["N", 0.6619, 0.6505, 0.0105], ["N", 0.8327, 0.9951, 0.0127], ["N", 0.6718, 0.1754, 0.0114], ["N", 0.8405, 0.5, 0.011], ["N", 0.0004, 0.8439, 0.0124], ["N", 0.0022, 0.3314, 0.0137], ["Ga", 0.1669, 0.6679, 0.0487], ["Ga", 0.3358, 0.9993, 0.051], ["Ga", 0.1673, 0.1655, 0.0508], ["Ga", 0.3359, 0.5037, 0.05], ["Ga", 0.5021, 0.8347, 0.0488], ["Ga", 0.5004, 0.3327, 0.0487], ["Ga", 0.6662, 0.664, 0.0484], ["Ga", 0.8327, 0.9961, 0.0503], ["Ga", 0.6636, 0.1678, 0.0497], ["Ga", 0.8339, 0.4997, 0.0485], ["Ga", 0.9991, 0.8337, 0.0496], ["Ga", 0.0007, 0.3353, 0.0515], ["N", 0.0, 0.5, 0.0619], ["N", 0.1667, 0.8333, 0.0619], ["N", 0.0, 0.0, 0.0619], ["N", 0.1667, 0.3333, 0.0619], ["N", 0.3333, 0.6667, 0.0619], ["N", 0.3333, 0.1667, 0.0619], ["N", 0.5, 0.5, 0.0619], ["N", 0.6667, 0.8333, 0.0619], ["N", 0.5, 0.0, 0.0619], ["N", 0.6667, 0.3333, 0.0619], ["N", 0.8333, 0.6667, 0.0619], ["N", 0.8333, 0.1667, 0.0619], ["Ga", 0.0, 0.5, 0.0994], ["Ga", 0.1667, 0.8333, 0.0994], ["Ga", 0.0, 0.0, 0.0994], ["Ga", 0.1667, 0.3333, 0.0994], ["Ga", 0.3333, 0.6667, 0.0994], ["Ga", 0.3333, 0.1667, 0.0994], ["Ga", 0.5, 0.5, 0.0994], ["Ga", 0.6667, 0.8333, 0.0994], ["Ga", 0.5, 0.0, 0.0994], ["Ga", 0.6667, 0.3333, 0.0994], ["Ga", 0.8333, 0.6667, 0.0994], ["Ga", 0.8333, 0.1667, 0.0994], ["N", 0.1667, 0.6667, 0.1116], ["N", 0.3333, 1.0, 0.1116], ["N", 0.1667, 0.1667, 0.1116], ["N", 0.3333, 0.5, 0.1116], ["N", 0.5, 0.8333, 0.1116], ["N", 0.5, 0.3333, 0.1116], ["N", 0.6667, 0.6667, 0.1116], ["N", 0.8333, 1.0, 0.1116], ["N", 0.6667, 0.1667, 0.1116], ["N", 0.8333, 0.5, 0.1116], ["N", 0.0, 0.8333, 0.1116], ["N", 1.0, 0.3333, 0.1116], ["Ga", 0.1667, 0.6667, 0.1491], ["Ga", 0.3333, 1.0, 0.1491], ["Ga", 0.1667, 0.1667, 0.1491], ["Ga", 0.3333, 0.5, 0.1491], ["Ga", 0.5, 0.8333, 0.1491], ["Ga", 0.5, 0.3333, 0.1491], ["Ga", 0.6667, 0.6667, 0.1491], ["Ga", 0.8333, 1.0, 0.1491], ["Ga", 0.6667, 0.1667, 0.1491], ["Ga", 0.8333, 0.5, 0.1491], ["Ga", 0.0, 0.8333, 0.1491], ["Ga", 1.0, 0.3333, 0.1491], ["N", 0.0, 0.5, 0.1613], ["N", 0.1667, 0.8333, 0.1613], ["N", 0.0, 0.0, 0.1613], ["N", 0.1667, 0.3333, 0.1613], ["N", 0.3333, 0.6667, 0.1613], ["N", 0.3333, 0.1667, 0.1613], ["N", 0.5, 0.5, 0.1613], ["N", 0.6667, 0.8333, 0.1613], ["N", 0.5, 0.0, 0.1613], ["N", 0.6667, 0.3333, 0.1613], ["N", 0.8333, 0.6667, 0.1613], ["N", 0.8333, 0.1667, 0.1613], ["Ga", 0.0, 0.5, 0.1988], ["Ga", 0.1667, 0.8333, 0.1988], ["Ga", 0.0, 0.0, 0.1988], ["Ga", 0.1667, 0.3333, 0.1988], ["Ga", 0.3333, 0.6667, 0.1988], ["Ga", 0.3333, 0.1667, 0.1988], ["Ga", 0.5, 0.5, 0.1988], ["Ga", 0.6667, 0.8333, 0.1988], ["Ga", 0.5, 0.0, 0.1988], ["Ga", 0.6667, 0.3333, 0.1988], ["Ga", 0.8333, 0.6667, 0.1988], ["Ga", 0.8333, 0.1667, 0.1988], ["N", 0.1667, 0.6667, 0.211], ["N", 0.3333, 1.0, 0.211], ["N", 0.1667, 0.1667, 0.211], ["N", 0.3333, 0.5, 0.211], ["N", 0.5, 0.8333, 0.211], ["N", 0.5, 0.3333, 0.211], ["N", 0.6667, 0.6667, 0.211], ["N", 0.8333, 1.0, 0.211], ["N", 0.6667, 0.1667, 0.211], ["N", 0.8333, 0.5, 0.211], ["N", 0.0, 0.8333, 0.211], ["N", 1.0, 0.3333, 0.211], ["H", 0.3333, 1.0, 0.2305], ["H", 0.1667, 0.1667, 0.2305], ["H", 0.3333, 0.5, 0.2305], ["H", 0.5, 0.8333, 0.2305], ["H", 0.6667, 0.6667, 0.2305], ["H", 0.6667, 0.1667, 0.2305], ["H", 0.8333, 0.5, 0.2305], ["H", 0.0, 0.8333, 0.2305], ["H", 1.0, 0.3333, 0.2305], ["O", 0.9795, 0.5306, 0.5714], ["Sr", 0.9852, 0.7731, 0.5936], ["O", 0.1523, 0.6799, 0.9132], ["O", 0.549, 0.7929, 0.8119], ["O", 0.8971, 0.815, 0.636], ["O", 0.3455, 0.3115, 0.7294], ["Sr", 0.3547, 0.8447, 0.8203], ["O", 0.0011, 0.0971, 0.6294], ["O", 0.4337, 0.9851, 0.6799], ["O", 0.3524, 0.7226, 0.9644], ["O", 0.0017, 0.439, 0.7378], ["O", 0.8186, 0.6668, 0.9082], ["O", 0.9443, 0.7973, 0.7351], ["Sr", 0.9281, 0.2204, 0.9432], ["Sr", 0.4807, 0.2632, 0.8377], ["Sr", 0.8175, 0.9566, 0.8142], ["O", 0.6654, 0.7736, 0.7357], ["O", 0.2071, 0.8316, 0.5732], ["Sr", 0.6272, 0.9005, 0.7702], ["O", 0.2706, 0.9996, 0.7486], ["O", 0.5049, 0.3997, 0.7976], ["Sr", 0.5725, 0.8685, 0.9355], ["Sr", 0.7489, 0.4544, 0.8755], ["O", 0.7233, 0.3762, 0.6897], ["Sr", 0.5026, 0.8167, 0.7091], ["Sr", 0.7811, 0.2398, 0.7205], ["Sr", 0.8242, 0.32, 0.5972], ["Sr", 0.6803, 0.2494, 0.7874], ["Sr", 0.1918, 0.6123, 0.5931], ["O", 0.4812, 0.2421, 0.8906], ["O", 0.1855, 0.971, 0.6239], ["Sr", 0.6405, 0.574, 0.9452], ["Sr", 0.1273, 0.0508, 0.84], ["O", 0.2138, 0.0144, 0.911], ["Al", 0.4158, 0.9904, 0.7593], ["O", 0.6059, 0.7369, 0.6297], ["O", 0.5606, 0.4032, 0.6357], ["Sr", 0.7253, 0.5858, 0.8174], ["O", 0.1395, 0.2928, 0.9168], ["Sr", 0.5528, 0.443, 0.5918], ["O", 0.8044, 0.9989, 0.916], ["Sr", 0.0156, 0.5438, 0.8296], ["O", 0.2207, 0.0055, 0.9748], ["Sr", 0.3743, 0.3982, 0.8858], ["Sr", 0.0546, 0.7923, 0.8855], ["O", 0.9934, 0.5017, 0.6269], ["Sr", 0.2973, 0.0951, 0.7087], ["Sr", 0.3148, 0.2032, 0.7758], ["O", 0.5795, 0.5247, 0.8566], ["Sr", 0.2418, 0.1917, 0.9437], ["O", 0.532, 0.031, 0.963], ["Sr", 0.9363, 0.1693, 0.885], ["Sr", 0.766, 0.9529, 0.5956], ["O", 0.2473, 0.44, 0.779], ["Sr", 0.9208, 0.5817, 0.7158], ["Sr", 0.9048, 0.1808, 0.6592], ["O", 0.919, 0.6641, 0.8506], ["O", 0.8872, 0.6893, 0.9645], ["O", 0.0326, 0.4506, 0.9654], ["Al", 0.7788, 0.72, 0.7499], ["Sr", 0.5681, 0.216, 0.6582], ["O", 0.0532, 0.6163, 0.6762], ["O", 0.1276, 0.711, 0.7972], ["Sr", 0.1222, 0.1935, 0.5909], ["Sr", 0.3396, 0.7377, 0.8839], ["O", 0.7023, 0.5399, 0.7435], ["Al", 0.7406, 0.7855, 0.6527], ["O", 0.6919, 0.1363, 0.6318], ["O", 0.7976, 0.7675, 0.7826], ["O", 0.885, 0.174, 0.5727], ["O", 0.2163, 0.4277, 0.5708], ["Sr", 0.2822, 0.8781, 0.943], ["Sr", 0.7079, 0.7567, 0.8791], ["O", 0.2729, 0.2855, 0.8473], ["O", 0.7569, 0.6399, 0.5716], ["Sr", 0.8212, 0.5491, 0.6526], ["Sr", 0.0265, 0.2287, 0.7659], ["Sr", 0.1726, 0.3906, 0.7078], ["O", 0.1055, 0.9967, 0.6748], ["O", 0.6765, 0.3748, 0.9611], ["O", 0.8107, 0.1295, 0.7862], ["O", 0.6948, 0.8046, 0.9642], ["Sr", 0.2541, 0.526, 0.9383], ["Al", 0.3614, 0.0563, 0.8904], ["Sr", 0.1892, 0.6086, 0.7645], ["O", 0.9459, 0.1638, 0.7113], ["O", 0.2805, 0.6801, 0.6396], ["O", 0.335, 0.2085, 0.5734], ["O", 0.3968, 0.8223, 0.7528], ["Al", 0.0542, 0.9834, 0.6418], ["O", 0.7341, 0.925, 0.6692], ["Sr", 0.3993, 0.5321, 0.6511], ["O", 0.7412, 0.6782, 0.6776], ["Sr", 0.9261, 0.5385, 0.9356], ["Sr", 0.61, 0.2008, 0.9275], ["O", 0.7399, 0.3702, 0.8293], ["Sr", 0.9139, 0.8881, 0.9396], ["Sr", 0.209, 0.8478, 0.6614], ["O", 0.8989, 0.9782, 0.8569], ["O", 0.4092, 0.584, 0.6953], ["O", 0.4722, 0.6471, 0.9072], ["Sr", 0.5333, 0.8985, 0.6447], ["O", 0.4459, 0.9733, 0.906], ["O", 0.8342, 0.3222, 0.908], ["Sr", 0.4756, 0.5168, 0.7605], ["O", 0.0166, 0.0945, 0.9672], ["O", 0.5421, 0.9579, 0.5729], ["Al", 0.1136, 0.5435, 0.6524], ["O", 0.4346, 0.0559, 0.7921], ["Sr", 0.3654, 0.5116, 0.8232], ["Sr", 0.8926, 0.9247, 0.7031], ["Sr", 0.0621, 0.8618, 0.7759], ["O", 0.0824, 0.0706, 0.7948], ["O", 0.1376, 0.4047, 0.6621], ["O", 0.2471, 0.6209, 0.8452], ["O", 0.4061, 0.4309, 0.9645], ["O", 0.583, 0.1015, 0.7463], ["O", 0.9711, 0.9638, 0.5731], ["Sr", 0.5751, 0.4954, 0.704], ["O", 0.6307, 0.2977, 0.5728], ["Sr", 0.389, 0.0464, 0.5929], ["O", 0.3014, 0.982, 0.8594]]}, "structure_after_r2scan": {"lattice_angstrom": [[9.567, 5.524, 0.0], [-9.567, 5.524, 0.0], [0.0, 0.0, 52.27]], "sites_fractional": [["Ga", 0.9891, 0.4972, 0.5379], ["Ga", 0.169, 0.8312, 0.5391], ["Ga", 0.9991, 0.9903, 0.5387], ["Ga", 0.1683, 0.3449, 0.539], ["Ga", 0.3308, 0.6653, 0.5296], ["Ga", 0.3297, 0.1714, 0.5394], ["Ga", 0.501, 0.4993, 0.5287], ["Ga", 0.666, 0.8335, 0.5289], ["Ga", 0.5057, 0.9989, 0.5417], ["Ga", 0.6643, 0.3294, 0.5395], ["Ga", 0.8215, 0.6605, 0.5391], ["Ga", 0.8399, 0.1656, 0.5398], ["N", 0.1637, 0.6633, 0.5242], ["N", 0.3369, 0.0037, 0.527], ["N", 0.1614, 0.1692, 0.5263], ["N", 0.335, 0.5009, 0.5226], ["N", 0.4982, 0.8332, 0.5237], ["N", 0.498, 0.3312, 0.5244], ["N", 0.6646, 0.6672, 0.522], ["N", 0.8352, 0.9976, 0.5244], ["N", 0.6697, 0.1635, 0.5264], ["N", 0.8235, 0.4976, 0.5246], ["N", 0.9976, 0.8237, 0.5254], ["N", 0.9998, 0.3354, 0.525], ["Ga", 0.1627, 0.6663, 0.4868], ["Ga", 0.3341, 0.0008, 0.4891], ["Ga", 0.166, 0.167, 0.4886], ["Ga", 0.3312, 0.4979, 0.4852], ["Ga", 0.4996, 0.836, 0.4858], ["Ga", 0.5001, 0.3292, 0.4868], ["Ga", 0.6691, 0.6669, 0.4849], ["Ga", 0.8374, 0.0038, 0.4869], ["Ga", 0.6676, 0.1663, 0.489], ["Ga", 0.8313, 0.4993, 0.488], ["Ga", 0.9998, 0.8317, 0.4883], ["Ga", 0.9996, 0.3337, 0.4881], ["N", 0.0, 0.5, 0.4748], ["N", 0.1667, 0.8333, 0.4748], ["N", 0.0, 0.0, 0.4748], ["N", 0.1667, 0.3333, 0.4748], ["N", 0.3333, 0.6667, 0.4748], ["N", 0.3333, 0.1667, 0.4748], ["N", 0.5, 0.5, 0.4748], ["N", 0.6667, 0.8333, 0.4748], ["N", 0.5, 0.0, 0.4748], ["N", 0.6667, 0.3333, 0.4748], ["N", 0.8333, 0.6667, 0.4748], ["N", 0.8333, 0.1667, 0.4748], ["Ga", 0.0, 0.5, 0.4374], ["Ga", 0.1667, 0.8333, 0.4374], ["Ga", 0.0, 0.0, 0.4374], ["Ga", 0.1667, 0.3333, 0.4374], ["Ga", 0.3333, 0.6667, 0.4374], ["Ga", 0.3333, 0.1667, 0.4374], ["Ga", 0.5, 0.5, 0.4374], ["Ga", 0.6667, 0.8333, 0.4374], ["Ga", 0.5, 0.0, 0.4374], ["Ga", 0.6667, 0.3333, 0.4374], ["Ga", 0.8333, 0.6667, 0.4374], ["Ga", 0.8333, 0.1667, 0.4374], ["N", 0.1667, 0.6667, 0.4252], ["N", 0.3333, 1.0, 0.4252], ["N", 0.1667, 0.1667, 0.4252], ["N", 0.3333, 0.5, 0.4252], ["N", 0.5, 0.8333, 0.4252], ["N", 0.5, 0.3333, 0.4252], ["N", 0.6667, 0.6667, 0.4252], ["N", 0.8333, 1.0, 0.4252], ["N", 0.6667, 0.1667, 0.4252], ["N", 0.8333, 0.5, 0.4252], ["N", 0.0, 0.8333, 0.4252], ["N", 1.0, 0.3333, 0.4252], ["Ga", 0.1667, 0.6667, 0.3877], ["Ga", 0.3333, 1.0, 0.3877], ["Ga", 0.1667, 0.1667, 0.3877], ["Ga", 0.3333, 0.5, 0.3877], ["Ga", 0.5, 0.8333, 0.3877], ["Ga", 0.5, 0.3333, 0.3877], ["Ga", 0.6667, 0.6667, 0.3877], ["Ga", 0.8333, 1.0, 0.3877], ["Ga", 0.6667, 0.1667, 0.3877], ["Ga", 0.8333, 0.5, 0.3877], ["Ga", 0.0, 0.8333, 0.3877], ["Ga", 1.0, 0.3333, 0.3877], ["N", 0.0, 0.5, 0.3755], ["N", 0.1667, 0.8333, 0.3755], ["N", 0.0, 0.0, 0.3755], ["N", 0.1667, 0.3333, 0.3755], ["N", 0.3333, 0.6667, 0.3755], ["N", 0.3333, 0.1667, 0.3755], ["N", 0.5, 0.5, 0.3755], ["N", 0.6667, 0.8333, 0.3755], ["N", 0.5, 0.0, 0.3755], ["N", 0.6667, 0.3333, 0.3755], ["N", 0.8333, 0.6667, 0.3755], ["N", 0.8333, 0.1667, 0.3755], ["Ga", 0.0, 0.5, 0.338], ["Ga", 0.1667, 0.8333, 0.338], ["Ga", 0.0, 0.0, 0.338], ["Ga", 0.1667, 0.3333, 0.338], ["Ga", 0.3333, 0.6667, 0.338], ["Ga", 0.3333, 0.1667, 0.338], ["Ga", 0.5, 0.5, 0.338], ["Ga", 0.6667, 0.8333, 0.338], ["Ga", 0.5, 0.0, 0.338], ["Ga", 0.6667, 0.3333, 0.338], ["Ga", 0.8333, 0.6667, 0.338], ["Ga", 0.8333, 0.1667, 0.338], ["N", 0.1667, 0.6667, 0.3258], ["N", 0.3333, 1.0, 0.3258], ["N", 0.1667, 0.1667, 0.3258], ["N", 0.3333, 0.5, 0.3258], ["N", 0.5, 0.8333, 0.3258], ["N", 0.5, 0.3333, 0.3258], ["N", 0.6667, 0.6667, 0.3258], ["N", 0.8333, 1.0, 0.3258], ["N", 0.6667, 0.1667, 0.3258], ["N", 0.8333, 0.5, 0.3258], ["N", 0.0, 0.8333, 0.3258], ["N", 1.0, 0.3333, 0.3258], ["H", 0.3333, 1.0, 0.3063], ["H", 0.1667, 0.1667, 0.3063], ["H", 0.3333, 0.5, 0.3063], ["H", 0.5, 0.8333, 0.3063], ["H", 0.6667, 0.6667, 0.3063], ["H", 0.6667, 0.1667, 0.3063], ["H", 0.8333, 0.5, 0.3063], ["H", 0.0, 0.8333, 0.3063], ["H", 1.0, 0.3333, 0.3063], ["Ga", 0.0049, 0.5002, 0.9979], ["Ga", 0.1714, 0.8559, 0.002], ["Ga", 0.0067, 0.0148, 0.9984], ["Ga", 0.1701, 0.3354, 0.0051], ["Ga", 0.3369, 0.6827, 0.9983], ["Ga", 0.3281, 0.1483, 0.0012], ["Ga", 0.4792, 0.4835, 0.9981], ["Ga", 0.6681, 0.823, 0.9981], ["Ga", 0.5099, 0.0038, 0.9975], ["Ga", 0.6698, 0.3432, 0.9959], ["Ga", 0.8425, 0.6704, 0.9981], ["Ga", 0.833, 0.1639, 0.0079], ["N", 0.1648, 0.6761, 0.0107], ["N", 0.3483, 0.9984, 0.0149], ["N", 0.1736, 0.1716, 0.0135], ["N", 0.3298, 0.5094, 0.0124], ["N", 0.5102, 0.8384, 0.0116], ["N", 0.4948, 0.3248, 0.0107], ["N", 0.6612, 0.6515, 0.0105], ["N", 0.8315, 0.9953, 0.0126], ["N", 0.6711, 0.1757, 0.0113], ["N", 0.8391, 0.5014, 0.0111], ["N", 0.9996, 0.8446, 0.0123], ["N", 0.002, 0.3326, 0.0135], ["Ga", 0.1666, 0.668, 0.0486], ["Ga", 0.3357, 0.9996, 0.0508], ["Ga", 0.1673, 0.1659, 0.0505], ["Ga", 0.3353, 0.5036, 0.0498], ["Ga", 0.5019, 0.8348, 0.0486], ["Ga", 0.4999, 0.3325, 0.0485], ["Ga", 0.6659, 0.6638, 0.0482], ["Ga", 0.8325, 0.9961, 0.0501], ["Ga", 0.6635, 0.1679, 0.0494], ["Ga", 0.8338, 0.5001, 0.0484], ["Ga", 0.9989, 0.8339, 0.0494], ["Ga", 0.0011, 0.3354, 0.0511], ["N", 0.0, 0.5, 0.0619], ["N", 0.1667, 0.8333, 0.0619], ["N", 0.0, 0.0, 0.0619], ["N", 0.1667, 0.3333, 0.0619], ["N", 0.3333, 0.6667, 0.0619], ["N", 0.3333, 0.1667, 0.0619], ["N", 0.5, 0.5, 0.0619], ["N", 0.6667, 0.8333, 0.0619], ["N", 0.5, 0.0, 0.0619], ["N", 0.6667, 0.3333, 0.0619], ["N", 0.8333, 0.6667, 0.0619], ["N", 0.8333, 0.1667, 0.0619], ["Ga", 0.0, 0.5, 0.0994], ["Ga", 0.1667, 0.8333, 0.0994], ["Ga", 0.0, 0.0, 0.0994], ["Ga", 0.1667, 0.3333, 0.0994], ["Ga", 0.3333, 0.6667, 0.0994], ["Ga", 0.3333, 0.1667, 0.0994], ["Ga", 0.5, 0.5, 0.0994], ["Ga", 0.6667, 0.8333, 0.0994], ["Ga", 0.5, 0.0, 0.0994], ["Ga", 0.6667, 0.3333, 0.0994], ["Ga", 0.8333, 0.6667, 0.0994], ["Ga", 0.8333, 0.1667, 0.0994], ["N", 0.1667, 0.6667, 0.1116], ["N", 0.3333, 1.0, 0.1116], ["N", 0.1667, 0.1667, 0.1116], ["N", 0.3333, 0.5, 0.1116], ["N", 0.5, 0.8333, 0.1116], ["N", 0.5, 0.3333, 0.1116], ["N", 0.6667, 0.6667, 0.1116], ["N", 0.8333, 1.0, 0.1116], ["N", 0.6667, 0.1667, 0.1116], ["N", 0.8333, 0.5, 0.1116], ["N", 0.0, 0.8333, 0.1116], ["N", 1.0, 0.3333, 0.1116], ["Ga", 0.1667, 0.6667, 0.1491], ["Ga", 0.3333, 1.0, 0.1491], ["Ga", 0.1667, 0.1667, 0.1491], ["Ga", 0.3333, 0.5, 0.1491], ["Ga", 0.5, 0.8333, 0.1491], ["Ga", 0.5, 0.3333, 0.1491], ["Ga", 0.6667, 0.6667, 0.1491], ["Ga", 0.8333, 1.0, 0.1491], ["Ga", 0.6667, 0.1667, 0.1491], ["Ga", 0.8333, 0.5, 0.1491], ["Ga", 0.0, 0.8333, 0.1491], ["Ga", 1.0, 0.3333, 0.1491], ["N", 0.0, 0.5, 0.1613], ["N", 0.1667, 0.8333, 0.1613], ["N", 0.0, 0.0, 0.1613], ["N", 0.1667, 0.3333, 0.1613], ["N", 0.3333, 0.6667, 0.1613], ["N", 0.3333, 0.1667, 0.1613], ["N", 0.5, 0.5, 0.1613], ["N", 0.6667, 0.8333, 0.1613], ["N", 0.5, 0.0, 0.1613], ["N", 0.6667, 0.3333, 0.1613], ["N", 0.8333, 0.6667, 0.1613], ["N", 0.8333, 0.1667, 0.1613], ["Ga", 0.0, 0.5, 0.1988], ["Ga", 0.1667, 0.8333, 0.1988], ["Ga", 0.0, 0.0, 0.1988], ["Ga", 0.1667, 0.3333, 0.1988], ["Ga", 0.3333, 0.6667, 0.1988], ["Ga", 0.3333, 0.1667, 0.1988], ["Ga", 0.5, 0.5, 0.1988], ["Ga", 0.6667, 0.8333, 0.1988], ["Ga", 0.5, 0.0, 0.1988], ["Ga", 0.6667, 0.3333, 0.1988], ["Ga", 0.8333, 0.6667, 0.1988], ["Ga", 0.8333, 0.1667, 0.1988], ["N", 0.1667, 0.6667, 0.211], ["N", 0.3333, 1.0, 0.211], ["N", 0.1667, 0.1667, 0.211], ["N", 0.3333, 0.5, 0.211], ["N", 0.5, 0.8333, 0.211], ["N", 0.5, 0.3333, 0.211], ["N", 0.6667, 0.6667, 0.211], ["N", 0.8333, 1.0, 0.211], ["N", 0.6667, 0.1667, 0.211], ["N", 0.8333, 0.5, 0.211], ["N", 0.0, 0.8333, 0.211], ["N", 1.0, 0.3333, 0.211], ["H", 0.3333, 1.0, 0.2305], ["H", 0.1667, 0.1667, 0.2305], ["H", 0.3333, 0.5, 0.2305], ["H", 0.5, 0.8333, 0.2305], ["H", 0.6667, 0.6667, 0.2305], ["H", 0.6667, 0.1667, 0.2305], ["H", 0.8333, 0.5, 0.2305], ["H", 0.0, 0.8333, 0.2305], ["H", 1.0, 0.3333, 0.2305], ["O", 0.9711, 0.5098, 0.5715], ["Sr", 0.9691, 0.7263, 0.5954], ["O", 0.1475, 0.6748, 0.9135], ["O", 0.5048, 0.7945, 0.8106], ["O", 0.8496, 0.7791, 0.6327], ["O", 0.2662, 0.3136, 0.7349], ["Sr", 0.3165, 0.8526, 0.8182], ["O", 0.9613, 0.0604, 0.6264], ["O", 0.4161, 0.9481, 0.6744], ["O", 0.3455, 0.724, 0.9647], ["O", 0.9539, 0.424, 0.7371], ["O", 0.8064, 0.66, 0.908], ["O", 0.8969, 0.7865, 0.7339], ["Sr", 0.9157, 0.2175, 0.9435], ["Sr", 0.4387, 0.2768, 0.838], ["Sr", 0.7653, 0.9469, 0.8139], ["O", 0.6219, 0.7666, 0.7344], ["O", 0.1902, 0.8131, 0.5729], ["Sr", 0.5873, 0.9017, 0.7676], ["O", 0.2364, 0.0051, 0.7435], ["O", 0.4502, 0.4088, 0.7993], ["Sr", 0.5664, 0.8691, 0.936], ["Sr", 0.7211, 0.4496, 0.8743], ["O", 0.6804, 0.3617, 0.6914], ["Sr", 0.4558, 0.8018, 0.7052], ["Sr", 0.7521, 0.2192, 0.718], ["Sr", 0.8053, 0.2976, 0.5979], ["Sr", 0.6499, 0.2393, 0.7859], ["Sr", 0.1862, 0.6018, 0.5923], ["O", 0.4297, 0.2427, 0.8985], ["O", 0.1481, 0.9367, 0.6253], ["Sr", 0.6343, 0.5746, 0.9451], ["Sr", 0.0903, 0.0597, 0.8395], ["O", 0.1676, 0.9898, 0.9123], ["Al", 0.3784, 0.9862, 0.7536], ["O", 0.5647, 0.7008, 0.625], ["O", 0.5062, 0.3772, 0.637], ["Sr", 0.685, 0.5796, 0.8158], ["O", 0.1238, 0.2964, 0.9174], ["Sr", 0.532, 0.4375, 0.5928], ["O", 0.7972, 0.0027, 0.9167], ["Sr", 0.9811, 0.5473, 0.8274], ["O", 0.2204, 0.011, 0.9745], ["Sr", 0.3472, 0.4078, 0.8871], ["Sr", 0.0439, 0.7756, 0.8833], ["O", 0.9578, 0.5163, 0.6253], ["Sr", 0.1534, 0.0967, 0.7118], ["Sr", 0.2988, 0.2019, 0.7746], ["O", 0.5503, 0.5172, 0.8573], ["Sr", 0.2356, 0.195, 0.942], ["O", 0.5271, 0.0315, 0.963], ["Sr", 0.9176, 0.1752, 0.8848], ["Sr", 0.7745, 0.9036, 0.5941], ["O", 0.1972, 0.4676, 0.7835], ["Sr", 0.8669, 0.5635, 0.7155], ["Sr", 0.8741, 0.1536, 0.657], ["O", 0.8781, 0.6585, 0.8506], ["O", 0.8848, 0.6922, 0.9642], ["O", 0.0236, 0.4522, 0.9652], ["Al", 0.7325, 0.7123, 0.7498], ["Sr", 0.5198, 0.1907, 0.6612], ["O", 0.021, 0.5841, 0.6779], ["O", 0.0862, 0.7202, 0.796], ["Sr", 0.111, 0.1821, 0.592], ["Sr", 0.3384, 0.7537, 0.8833], ["O", 0.6472, 0.5307, 0.745], ["Al", 0.6935, 0.7507, 0.6492], ["O", 0.6688, 0.1483, 0.6351], ["O", 0.7602, 0.7705, 0.782], ["O", 0.8724, 0.1512, 0.5733], ["O", 0.2161, 0.417, 0.5715], ["Sr", 0.2657, 0.8731, 0.9429], ["Sr", 0.6997, 0.7523, 0.8785], ["O", 0.2273, 0.2952, 0.8498], ["O", 0.7485, 0.6523, 0.5711], ["Sr", 0.7707, 0.5137, 0.6529], ["Sr", 0.0109, 0.2447, 0.7686], ["Sr", 0.1181, 0.4072, 0.704], ["O", 0.0405, 0.9569, 0.6736], ["O", 0.6739, 0.3766, 0.9616], ["O", 0.7792, 0.1239, 0.7854], ["O", 0.6888, 0.8038, 0.964], ["Sr", 0.2393, 0.5309, 0.9376], ["Al", 0.3223, 0.0588, 0.8924], ["Sr", 0.1375, 0.6156, 0.7622], ["O", 0.9278, 0.1495, 0.7056], ["O", 0.2458, 0.6675, 0.6384], ["O", 0.328, 0.2021, 0.5736], ["O", 0.3521, 0.8141, 0.7484], ["Al", 0.0076, 0.9446, 0.6402], ["O", 0.6934, 0.8978, 0.6631], ["Sr", 0.3594, 0.5113, 0.649], ["O", 0.6901, 0.6503, 0.6758], ["Sr", 0.9139, 0.5347, 0.9346], ["Sr", 0.5895, 0.1997, 0.9277], ["O", 0.6968, 0.3665, 0.8272], ["Sr", 0.9154, 0.8911, 0.9376], ["Sr", 0.1778, 0.8292, 0.6647], ["O", 0.8603, 0.9793, 0.8559], ["O", 0.3639, 0.5641, 0.6931], ["O", 0.4613, 0.656, 0.9068], ["Sr", 0.5098, 0.8901, 0.637], ["O", 0.4163, 0.9789, 0.9056], ["O", 0.8114, 0.3191, 0.9068], ["Sr", 0.4158, 0.5247, 0.7619], ["O", 0.0108, 0.0954, 0.9672], ["O", 0.5128, 0.9563, 0.5749], ["Al", 0.0761, 0.5318, 0.6497], ["O", 0.4006, 0.0494, 0.7868], ["Sr", 0.3207, 0.5204, 0.8243], ["Sr", 0.8199, 0.8876, 0.7001], ["Sr", 0.0236, 0.8694, 0.7741], ["O", 0.0688, 0.0842, 0.7936], ["O", 0.0945, 0.3852, 0.6557], ["O", 0.2075, 0.644, 0.8465], ["O", 0.401, 0.4289, 0.9653], ["O", 0.5542, 0.0884, 0.7435], ["O", 0.9878, 0.9561, 0.5726], ["Sr", 0.5229, 0.4774, 0.705], ["O", 0.6348, 0.3145, 0.5735], ["Sr", 0.3511, 0.0256, 0.5946], ["O", 0.2709, 0.005, 0.86]]}, "definitions": "The barrier for holes is the channel's valence edge less the insulator's, and that for electrons is the insulator's conduction edge less the channel's. By our own rule, the glass's valence edge passes over one filled level for every 20 anions, which in oxides usually puts it 0.2 to 0.7 eV under the highest, and with nitrogen can put it further. Its conduction edge passes over up to as many empty levels that are spread over fewer than ten atoms.", "run_times": ["r²SCAN and HSE06 on the channel's crystal (4 atoms): 11 s on 16 vCPUs (Intel Xeon).", "melt, quench and vibrations of the glass with PET-MAD, 6 runs (113 atoms): 2,340 to 8,472 s each on 4 vCPUs (AMD EPYC).", "r²SCAN relaxation of the glass in the DFT code, 6 runs (113 atoms): 171 to 384 s each on 16 vCPUs (AMD EPYC, Intel Xeon).", "levels of the glass in the DFT code, once with HSE06 and twice with dielectric-dependent PBE0, 6 runs (113 atoms): 332 to 645 s each on 16 vCPUs (AMD EPYC, Intel Xeon).", "melt and quench of the insulator on the channel with PET-MAD, 10 runs (290 atoms): 685 to 2,175 s each on 16 vCPUs (AMD EPYC, Intel Xeon).", "r²SCAN relaxation of the stack in the DFT code, 10 runs (380 atoms): 711 to 2,630 s each on 16 vCPUs (Intel Xeon)."]}